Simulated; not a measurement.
{"material": "amorphous SiO₂/largely crystalline HfO₂ with an oxide layer of 75% Zr and 25% Sr", "family": "dipole layers between amorphous silica and largely crystalline hafnia", "design": {"dopant": "Sr", "codopant": "Zr", "share": 75}, "added_cations_1e14_per_cm2": {"Sr": 1.81, "Zr": 5.44}, "method": "Learned potentials made this structure. NEP89 quenched the two films, and PET-MAD relaxed them, and then, with every mass set to 25 u, melted the middle of the stack at 5000 K, held it at 3200 K for 4.5 ps, cooled it to 1400 K in 9 ps and then to 100 K, and relaxed it. r²SCAN at 500 eV (PAW, Γ point, dipole correction) then relaxed it for up to 12 steps, towards 0.12 eV/Å. Atoms tagged 0 stayed where the potentials put them, and those tagged 2 moved as one body. The undoped stacks' and crystalline oxides' values were calculated beforehand in the DFT code, with the same PAW files. A threshold shift is the vacuum step of a blank, which is the same stack with a layer of HfO₂, less this stack's.", "check_against_measurements": "This method missed its check: for six elements, differences between mean shifts were 0.32 V off, where 0.25 was allowed and predicting no change gives 0.44. That supports a large change's direction, and not its size. The other quantities are unchecked. Measured with Sr alone, in other stacks: the most negative of five caps of unknown dose (Kirsch et al., Applied Physics Letters, 2008), whose shifts were 0.25 to 0.6 V in size (Sivasubramani et al., VLSI Symposium 2007). No measured shift was compared for Zr.", "limits": "There is no silicon channel, gate metal or fixed charge, and the layer was put at the interface by hand. The potentials have no explicit long-range electrostatics. PET-MAD's energies favour large dipoles more than r²SCAN's do, so it probably exaggerates differences between layers. The slab's free faces can set its gap. The melt's height is fixed by an assumed volume for each oxide, which the added thickness mostly repeats.", "note": "This is one small glass. Its step scatters from glass to glass by 0.6 to 1.2 V, depending on the layer, so only the mean of many is a prediction. A state's shares are as the DFT code divides it among the atoms, and another division would give other shares.", "zero_of_the_shifts": "The blank only adds HfO₂ to HfO₂, which should shift nothing, yet its vacuum step lies 0.26 ± 0.05 V from that of the stack with no layer, for an unknown cause. So the zero of these shifts is unsure by about that much, and those from the blank were mostly more negative than the measured ones.", "threshold_shift_of_all_cells_V": {"mean": -0.429, "standard_error": 0.064, "cells": 127, "mean_from_the_stack_with_no_layer": -0.161}, "r2SCAN": {"vacuum_step_hafnia_less_silica_eV": -1.397, "slab_gap_eV": 3.884, "highest_filled_state_shares": {"Si": 0.04, "O": 0.94, "Hf": 0.0, "Sr": 0.02, "Zr": 0.0}, "lowest_empty_state_shares": {"Si": 0.0, "O": 0.39, "Hf": 0.61, "Sr": 0.0, "Zr": 0.0}, "threshold_shift_V": -0.111, "largest_force_left_eV_per_angstrom": 0.087, "dopants": {"Sr": {"effective_coordination_number": 5.38, "oxygen_bond_angstrom": 2.527, "share_of_its_oxygens_on_Si": 0.58, "share_of_its_oxygens_on_Hf": 0.58}, "Zr": {"effective_coordination_number": 4.83, "oxygen_bond_angstrom": 2.055, "share_of_its_oxygens_on_Si": 0.39, "share_of_its_oxygens_on_Hf": 0.52}}, "Si_O_Si_bridges": 41, "oxygens_on_one_Si": 14, "O_O_bonds": 0}, "structure_from_the_learned_potentials": {"cell_angstrom": [10.5, 10.5, 29.0], "elements": "Si O O O O O O Si O Si O O Si O Si Si O O O O O O O Si O Si Si Si O Si O O Si O Si O O O Si Si O O O O O O Si Si O O O O O O Si Si O O O O O Si Si O O O O Si O Si O Si O Hf Hf O Hf Hf Hf O O Hf Hf O O Hf Hf O Hf O O O O O O O Hf O Hf Hf O O O Hf O O O O O O Hf O O Hf O O O Hf O O O Hf O O O Hf O Hf O O O O O O O Hf Hf O Hf Hf O O O O Sr O O O O O O O O Zr O O Zr O O O Zr O Zr Zr Sr Zr", "tags": "0001010101010001011001101010100111000001011010011110001100101100101111101222212122212212112121222111122122112211111112222221122111212121122121111111111111111111111111", "positions_angstrom": [[4.192, 7.309, 6.132], [10.113, 2.678, 6.808], [5.676, 0.878, 5.01], [5.211, 4.12, 11.511], [7.445, 2.252, 6.515], [5.857, 6.33, 12.687], [2.158, 2.069, 6.286], [6.481, 9.172, 10.968], [2.629, 6.923, 5.904], [10.271, 1.52, 11.367], [1.363, 6.406, 8.232], [1.884, 7.272, 10.622], [7.486, 5.762, 8.466], [6.693, 7.176, 8.353], [5.198, 10.013, 5.829], [8.346, 0.304, 9.636], [8.448, 8.192, 6.265], [7.707, 5.459, 10.039], [9.583, 8.448, 14.062], [10.499, 6.681, 5.865], [5.989, 3.708, 5.142], [3.278, 2.807, 10.555], [0.892, 8.933, 8.974], [3.377, 1.341, 7.082], [1.677, 8.16, 13.044], [1.363, 6.176, 6.605], [7.49, 0.835, 15.577], [5.959, 2.256, 5.892], [6.069, 9.73, 12.443], [1.162, 3.162, 6.968], [6.44, 9.789, 6.85], [8.736, 5.738, 12.298], [0.767, 7.425, 9.394], [9.436, 0.228, 10.806], [8.837, 1.728, 7.113], [5.156, 6.067, 5.772], [8.263, 9.516, 8.668], [6.666, 4.734, 7.512], [5.213, 7.354, 8.97], [1.927, 6.765, 12.17], [4.788, 8.552, 5.226], [7.347, 1.728, 12.242], [4.855, 6.15, 9.992], [4.737, 2.256, 6.992], [6.868, 0.093, 10.266], [1.644, 3.34, 8.524], [6.424, 5.077, 5.918], [6.156, 0.848, 12.86], [6.279, 0.882, 14.467], [4.759, 1.482, 12.26], [9.516, 2.906, 11.145], [8.926, 6.031, 7.783], [8.643, 1.626, 8.72], [3.774, 10.405, 6.498], [4.142, 2.946, 11.928], [8.528, 6.616, 10.964], [4.245, 7.67, 7.73], [7.83, 5.786, 5.418], [5.198, 8.645, 10.037], [1.404, 4.589, 6.282], [0.844, 5.705, 12.618], [0.684, 8.332, 14.384], [8.938, 6.659, 6.272], [8.978, 0.225, 6.5], [7.49, 9.8, 16.126], [2.813, 1.052, 8.579], [3.409, 6.135, 12.236], [2.186, 2.244, 9.555], [1.122, 1.406, 10.399], [4.84, 5.73, 11.591], [1.002, 4.074, 15.064], [8.029, 9.513, 7.058], [8.175, 5.988, 14.859], [9.509, 1.486, 23.563], [4.261, 9.32, 22.462], [0.763, 7.881, 23.987], [6.01, 1.485, 23.564], [2.427, 5.579, 19.616], [9.509, 6.736, 23.562], [3.22, 6.89, 18.287], [2.511, 8.203, 22.17], [7.759, 9.323, 22.466], [2.511, 6.732, 23.559], [4.33, 4.59, 20.162], [0.757, 5.44, 23.929], [0.76, 4.069, 22.461], [9.588, 5.505, 19.845], [7.755, 5.442, 23.936], [0.539, 2.882, 18.463], [0.78, 9.455, 20.41], [7.761, 2.635, 23.99], [0.79, 1.839, 16.825], [6.011, 2.955, 22.174], [2.432, 3.965, 18.372], [7.762, 7.884, 23.99], [4.26, 7.881, 23.988], [7.759, 4.072, 22.464], [0.97, 1.45, 19.786], [7.71, 8.427, 18.593], [6.207, 5.561, 19.806], [4.193, 9.501, 20.38], [2.51, 2.953, 22.169], [4.258, 2.632, 23.988], [2.562, 0.354, 16.217], [7.755, 0.193, 23.938], [9.498, 0.233, 21.979], [2.212, 1.6, 14.675], [6.043, 4.365, 18.144], [0.763, 2.631, 23.987], [2.506, 0.228, 21.977], [2.456, 0.036, 19.862], [9.151, 1.894, 18.964], [6.692, 3.841, 13.861], [4.384, 3.049, 18.434], [5.927, 9.542, 18.258], [0.692, 6.9, 15.21], [2.161, 10.022, 18.013], [0.761, 9.319, 22.462], [9.509, 8.207, 22.174], [6.006, 0.232, 21.978], [0.757, 0.19, 23.931], [4.26, 4.07, 22.461], [2.507, 5.478, 21.977], [6.242, 2.046, 19.192], [7.586, 7.97, 11.082], [6.01, 6.733, 23.563], [6.004, 5.482, 21.976], [7.7, 3.073, 18.234], [9.402, 3.56, 13.799], [0.684, 6.599, 19.407], [4.261, 0.19, 23.934], [0.713, 4.218, 20.326], [6.011, 8.206, 22.175], [3.962, 9.456, 16.129], [9.498, 5.482, 21.977], [5.748, 0.228, 19.842], [10.1, 5.442, 14.132], [9.51, 2.957, 22.174], [2.51, 1.483, 23.561], [9.711, 0.207, 19.882], [4.26, 5.439, 23.932], [9.871, 6.983, 10.147], [9.439, 9.483, 18.429], [8.087, 6.87, 19.878], [2.497, 9.704, 10.439], [0.306, 1.247, 12.838], [5.955, 7.124, 18.673], [7.77, 4.271, 20.254], [7.676, 9.823, 20.284], [8.976, 1.081, 15.013], [3.755, 2.213, 16.732], [8.688, 7.477, 17.106], [5.995, 7.346, 15.798], [6.072, 5.514, 14.556], [4.381, 4.888, 15.458], [1.205, 9.516, 15.361], [7.996, 3.618, 12.342], [7.257, 2.036, 16.655], [3.316, 3.491, 13.168], [3.907, 1.465, 19.558], [2.962, 3.516, 15.107], [9.492, 4.308, 18.159], [8.038, 7.999, 15.363], [4.71, 8.023, 17.238], [0.753, 8.06, 17.512], [0.131, 2.071, 14.66]]}, "structure_after_r2SCAN": {"cell_angstrom": [10.5, 10.5, 29.0], "elements": "Si O O O O O O Si O Si O O Si O Si Si O O O O O O O Si O Si Si Si O Si O O Si O Si O O O Si Si O O O O O O Si Si O O O O O O Si Si O O O O O Si Si O O O O Si O Si O Si O Hf Hf O Hf Hf Hf O O Hf Hf O O Hf Hf O Hf O O O O O O O Hf O Hf Hf O O O Hf O O O O O O Hf O O Hf O O O Hf O O O Hf O O O Hf O Hf O O O O O O O Hf Hf O Hf Hf O O O O Sr O O O O O O O O Zr O O Zr O O O Zr O Zr Zr Sr Zr", "tags": "0001010101010001011001101010100111000001011010011110001100101100101111101222212122212212112121222111122122112211111112222221122111212121122121111111111111111111111111", "positions_angstrom": [[4.192, 7.309, 6.132], [10.113, 2.678, 6.808], [5.676, 0.878, 5.01], [5.193, 4.103, 11.474], [7.445, 2.252, 6.515], [5.911, 6.3, 12.62], [2.158, 2.069, 6.286], [6.479, 9.182, 10.953], [2.629, 6.923, 5.904], [10.252, 1.524, 11.344], [1.363, 6.406, 8.232], [1.905, 7.267, 10.592], [7.486, 5.762, 8.466], [6.693, 7.176, 8.353], [5.198, 10.013, 5.829], [8.322, 0.308, 9.629], [8.448, 8.192, 6.265], [7.714, 5.469, 10.042], [9.583, 8.514, 13.98], [10.499, 6.681, 5.865], [5.989, 3.708, 5.142], [3.226, 2.757, 10.6], [0.898, 8.949, 8.979], [3.377, 1.341, 7.082], [1.684, 8.19, 12.985], [1.363, 6.176, 6.605], [7.549, 0.826, 15.536], [5.959, 2.256, 5.892], [6.081, 9.748, 12.426], [1.162, 3.162, 6.968], [6.44, 9.789, 6.85], [8.775, 5.764, 12.282], [0.776, 7.436, 9.381], [9.38, 0.236, 10.83], [8.837, 1.728, 7.113], [5.156, 6.067, 5.772], [8.263, 9.516, 8.668], [6.666, 4.734, 7.512], [5.213, 7.354, 8.97], [1.956, 6.779, 12.138], [4.788, 8.552, 5.226], [7.324, 1.761, 12.208], [4.855, 6.125, 9.958], [4.737, 2.256, 6.992], [6.827, 0.103, 10.225], [1.644, 3.34, 8.524], [6.424, 5.077, 5.918], [6.162, 0.862, 12.852], [6.315, 0.871, 14.456], [4.742, 1.492, 12.308], [9.511, 2.921, 11.139], [8.926, 6.031, 7.783], [8.643, 1.626, 8.72], [3.774, 10.405, 6.498], [4.124, 2.948, 11.944], [8.542, 6.638, 10.951], [4.245, 7.67, 7.73], [7.83, 5.786, 5.418], [5.192, 8.628, 10.05], [1.404, 4.589, 6.282], [0.89, 5.708, 12.596], [0.677, 8.39, 14.313], [8.938, 6.659, 6.272], [8.978, 0.225, 6.5], [7.544, 9.811, 16.138], [2.813, 1.052, 8.579], [3.453, 6.186, 12.222], [2.164, 2.23, 9.548], [1.057, 1.385, 10.325], [4.854, 5.72, 11.554], [1.019, 4.126, 15.055], [8.029, 9.513, 7.058], [8.198, 6.019, 14.809], [9.478, 1.531, 23.477], [4.23, 9.364, 22.376], [0.731, 7.925, 23.9], [5.979, 1.529, 23.478], [2.402, 5.604, 19.528], [9.478, 6.78, 23.476], [3.206, 6.914, 18.208], [2.48, 8.247, 22.084], [7.728, 9.367, 22.379], [2.48, 6.777, 23.473], [4.304, 4.622, 20.083], [0.726, 5.484, 23.843], [0.729, 4.113, 22.374], [9.566, 5.553, 19.755], [7.724, 5.487, 23.849], [0.519, 2.929, 18.375], [0.764, 9.499, 20.319], [7.73, 2.679, 23.903], [0.761, 1.886, 16.743], [5.979, 2.999, 22.088], [2.411, 3.999, 18.282], [7.73, 7.928, 23.904], [4.228, 7.925, 23.902], [7.728, 4.117, 22.377], [0.963, 1.485, 19.672], [7.691, 8.483, 18.503], [6.195, 5.612, 19.72], [4.168, 9.525, 20.299], [2.479, 2.997, 22.082], [4.227, 2.676, 23.902], [2.616, 0.369, 16.128], [7.724, 0.238, 23.852], [9.467, 0.278, 21.892], [2.243, 1.656, 14.627], [6.03, 4.399, 18.077], [0.732, 2.675, 23.901], [2.475, 0.273, 21.891], [2.439, 0.075, 19.78], [9.14, 1.962, 18.927], [6.72, 3.858, 13.856], [4.384, 3.08, 18.402], [5.88, 9.565, 18.176], [0.678, 6.967, 15.151], [2.195, 10.063, 17.921], [0.73, 9.363, 22.375], [9.478, 8.252, 22.088], [5.974, 0.276, 21.892], [0.726, 0.234, 23.844], [4.229, 4.114, 22.375], [2.476, 5.523, 21.89], [6.225, 2.065, 19.086], [7.599, 7.992, 11.063], [5.979, 6.777, 23.476], [5.973, 5.526, 21.89], [7.695, 3.117, 18.166], [9.413, 3.578, 13.774], [0.665, 6.632, 19.32], [4.23, 0.234, 23.847], [0.68, 4.26, 20.239], [5.98, 8.25, 22.088], [3.983, 9.461, 16.006], [9.467, 5.527, 21.891], [5.717, 0.253, 19.758], [10.126, 5.458, 14.094], [9.479, 3.001, 22.088], [2.479, 1.528, 23.475], [9.694, 0.257, 19.802], [4.229, 5.483, 23.846], [9.883, 7.002, 10.136], [9.421, 9.546, 18.348], [8.057, 6.911, 19.795], [2.463, 9.719, 10.488], [0.354, 1.256, 12.792], [5.958, 7.147, 18.55], [7.746, 4.314, 20.173], [7.648, 9.853, 20.195], [9.012, 1.043, 14.913], [3.763, 2.226, 16.703], [8.702, 7.491, 17.057], [6.028, 7.387, 15.707], [6.085, 5.542, 14.521], [4.408, 4.933, 15.453], [1.218, 9.581, 15.27], [7.991, 3.645, 12.314], [7.345, 2.053, 16.589], [3.33, 3.565, 13.17], [3.902, 1.503, 19.527], [2.969, 3.562, 15.118], [9.47, 4.358, 18.071], [8.071, 8.018, 15.307], [4.697, 8.025, 17.14], [0.74, 8.13, 17.453], [0.143, 2.092, 14.61]]}, "run_times": ["melt and quench of 2 cells with the learned potential PET-MAD, 64 runs (166 atoms): 2,000 to 5,212 s each on 4 vCPUs (AMD EPYC, Intel Xeon).", "r²SCAN relaxation, 128 runs (166 atoms): 101 to 847 s each on 16 vCPUs (AMD EPYC, Intel Xeon).", "HSE06 single point, 4 runs (166 atoms): 490 to 643 s each on 16 vCPUs (AMD EPYC)."]}